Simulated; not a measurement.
{"formula": "Cd2Sn2SbP3", "space_group": "C2", "property": "Pockels effect", "method": {"name": "r²SCAN perturbation theory for χ⁽²⁾, the Raman tensors and the Born charges, and r²SCAN+rVV10 finite displacements for the vibrations at Γ, in a clamped cell at 0 K and at low optical frequency", "program": "The DFT code, with our own scripts for combining those by Veithen, Gonze and Ghosez's formula", "known_error": "The error of these figures isn't known, since our tests against measurement counted no such run."}, "notes": ["The values leave out spin–orbit coupling."], "caution": "Some of these results are doubtful; see the notes after them.", "structure": {"cell": {"a": 13.273, "b": 6.029, "c": 6.097, "beta": 116.65}, "sites": [["Cd", "4c", 0.1358, 0, 0.8632], ["Sn", "4c", 0.1286, 0.5332, 0.3909], ["Sb", "2a", 0, 0.2603, 0], ["P", "2b", 0, 0.7672, 0.5], ["P", "4c", 0.2505, 0.2739, 0.7393]], "relaxed_in": "r²SCAN+rVV10", "starting_structure": "a calculated one from the Open Quantum Materials Database"}, "values": {"largest_r_pm_per_V": null, "largest_n3r_pm_per_V": null, "largest_n3r_over_the_permittivity_along_the_field_pm_per_V": null}, "ground_state": {"method": "r²SCAN+rVV10", "program": "dft", "energy_above_hull_meV_per_atom": 25, "magnetic_order": "none"}, "notes_on_the_results": {"notes": ["This run failed a check, so its figures are only in these notes, as calculated, and aren't given as values. In r²SCAN+rVV10 the least direct gap is only 0.46 eV, under our limit of 0.7 eV, below which a response of third order depends strongly on the gap, and may not be converged.", "The electrons' response keeps r²SCAN's own gap, which is about 0.5 eV on its k-mesh, though a mesh can miss the band edges. The cell is clamped, as above its acoustic resonances, so the part that a piezoelectric strain adds is left out.", "r in pm/V, with its electrons' and its ions' parts in brackets, and x along a, y along b and z normal to both: r₃₂ = +4.28 (+4.85, −0.57), r₄₃ = +3.99 (+4.77, −0.77), r₄₁ = +3.51 (+3.90, −0.39), r₅₂ = +3.11 (+3.65, −0.54), r₆₁ = −3.10 (−4.20, +1.10), r₁₂ = −3.09 (−3.99, +0.90), and the other independent entries are smaller.", "The largest coefficient for any polarisation of the light and direction of the field is 6.23 pm/V, for light polarised at θ = 39° from z and φ = 66° from x, and a field at θ = 44° from z and φ = 59° from x. The clamped permittivity along that field is 14.9.", "Of that coefficient, taken as positive, the electrons give +7.05 pm/V and the ions −0.81. The ions' largest parts come from the vibrations at 316 cm⁻¹ (−0.29 pm/V, with its kinetic energy 85% on P and 15% on Sn), 190 cm⁻¹ (−0.23 pm/V, with 55% on Sb and 42% on Sn) and 186 cm⁻¹ (−0.22 pm/V, with 48% on Sn and 47% on Sb).", "The electrons' refractive index n at low frequency is 3.469 for light polarised at θ = 5° from z and φ = 180° from x; 3.508 along b; 3.612 at θ = 85° from z and φ = 0° from x (x lies along a, and z is normal to a and b). A field E changes the refractive index n by −n³rE/2.", "The product n³r reaches 267 pm/V, for about the same light and field as r.", "The ratio of n³r to the clamped permittivity along the field reaches 17.9 pm/V, for about the same light and field as r.", "The remaining notes are on the crystal's structure and ground state.", "In r²SCAN+rVV10, a gap as narrow as this crystal's is often half the real one, or less."]}, "run_times": {"this_property": ["r²SCAN DFPT Raman tensors and χ⁽²⁾ with their ground state (8 atoms, 4×4×4 k-mesh, 7×7×7 k-mesh for the density and further k-points of its own for the field's response): 24 min on 16 vCPUs (AMD EPYC).", "r²SCAN+rVV10 finite-difference Γ-point phonons with their ground state (8 atoms, 200 k-points): 3.0 min on 16 vCPUs (AMD EPYC).", "r²SCAN DFPT permittivity and Born charges with their ground state (8 atoms, 200 k-points, further k-points of its own for the field's response): 3.2 min on 16 vCPUs (AMD EPYC).", "Together these used 8.0 vCPU-hours."]}}